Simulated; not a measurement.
{"formula": "K2AcUSe4", "space_group": "P2/m", "property": "a calculation that gave no result", "of": {"calculation": "an absorption spectrum", "settings": {"gap": "HSE06", "wavelength": 589, "thickness": 500}}, "method": {"name": "an absorption spectrum, for the crystal as relaxed in r²SCAN+rVV10", "program": "dft"}, "notes": ["The remaining notes are on the crystal's structure and ground state.", "A partly filled 5f shell has several states in r²SCAN, and a calculation can end in one that is up to 0.1 eV per atom above the lowest, with another gap and another ranking of the magnetic orders.", "The ground state's moments on uranium are the spins alone, without the orbital moments that spin–orbit coupling brings. The real moments on uranium, and their order, may be quite different, or they may vanish.", "With spin–orbit coupling a gap in r²SCAN+rVV10 is usually too narrow, so it needn't be nearer the real one than the gap without.", "r²SCAN+rVV10 can choose the wrong magnetic order, or give one to a crystal that really has none."], "caution": "The crystal's structure or ground state is in some doubt; see the notes after the results.", "structure": {"cell": {"a": 7.68, "b": 4.424, "c": 7.998, "beta": 108.62}, "sites": [["K", "1a", 0, 0, 0], ["K", "1e", 0.5, 0.5, 0], ["Ac", "1f", 0, 0.5, 0.5], ["U", "1g", 0.5, 0, 0.5], ["Se", "2m", 0.2519, 0, 0.7211], ["Se", "2n", 0.2725, 0.5, 0.2851]], "relaxed_in": "r²SCAN+rVV10", "starting_structure": "a calculated one from the Alexandria database"}, "ground_state": {"method": "r²SCAN+rVV10", "program": "dft", "energy_above_hull_meV_per_atom": 13, "magnetic_order": "ferromagnetic", "kind_of_order_is_decided_in_this_method": false}, "notes_on_the_results": {"notes": ["The electrons settled in another state when the spectrum was calculated.", "The remaining notes are on the crystal's structure and ground state.", "The magnetic order is undecided, since the states that were compared may fill their orbitals differently.", "The gap depends on the magnetic order: on the k-points of the final runs in r²SCAN+rVV10, an order with opposed spins at +5.1 meV per U has a gap about 0.4 eV wider than the given order's.", "In r²SCAN+rVV10, a gap as narrow as this crystal's is often half the real one, or less."]}, "run_times": {"this_calculation": ["r²SCAN+rVV10 single point with independent-particle optics (8 atoms, 144 k-points, 1 k-point for the optics, 36 empty bands, spin-polarised): 1.8 min on 16 vCPUs (Intel Xeon)."]}}